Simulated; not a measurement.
{"formula": "Pd5SbSe2", "space_group": "I4/mmm", "property": "Bader charges", "method": {"name": "r²SCAN+rVV10, with Bader's analysis of the density", "program": "our DFT code", "known_error": "In our tests on over 100 crystals, our DFT code's and VASP's mean charges of an element differed by 0.01 e in the median, and by about 0.3 e at most, in perchlorates, where our DFT code's match a calculation with all the electrons."}, "notes": ["Sites are numbered by element in the order of the structure's list, and are given only where an element's atoms differ by 0.05 e or more.", "A Bader charge is not an oxidation state: in a salt it's usually smaller, and in an alloy it also counts how the atoms share the space.", "Our own script averages the atoms' charges, and gives any maximum of the density on a bond between two like atoms of a non-metal or metalloid to those atoms.", "Electrons between the atoms, as in an electride, count as an atom's unless the density has a maximum there.", "The values leave out spin–orbit coupling."], "values": {"mean_charges_e": {"Pd": -0.07, "Sb": 0.69, "Se": -0.16}, "charges_of_unlike_sites_e": {"Pd1": -0.2, "Pd2": -0.04}, "mean_basin_volumes_Å3": {"Pd": 16.6, "Sb": 16.9, "Se": 23.5}}, "structure": {"cell": {"a": 4.07, "c": 17.718}, "sites": [["Pd", "2a", 0, 0, 0], ["Pd", "8g", 0, 0.5, 0.1085], ["Sb", "2b", 0, 0, 0.5], ["Se", "4e", 0, 0, 0.1899]], "relaxed_in": "r²SCAN+rVV10", "starting_structure": "a calculated one from the Alexandria database"}, "ground_state": {"method": "r²SCAN+rVV10", "program": "our DFT code", "energy_above_hull_meV_per_atom": 69, "magnetic_order": "none"}, "run_times": {"this_property": ["Our DFT code, r²SCAN+rVV10 single point with Bader charges (8 atoms, 576 k-points): 21 s on 4 vCPUs (AMD EPYC)."]}}